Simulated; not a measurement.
{"material": "amorphous SiO₂/largely crystalline HfO₂ with an oxide layer of 75% Li and 25% W", "family": "dipole layers between amorphous silica and largely crystalline hafnia", "design": {"dopant": "Li", "codopant": "W", "share": 25}, "added_cations_1e14_per_cm2": {"Li": 5.44, "W": 1.81}, "method": "Learned potentials made this structure. NEP89 quenched the two films, and PET-MAD relaxed them, and then, with every mass set to 25 u, melted the middle of the stack at 5000 K, held it at 3200 K for 4.5 ps, cooled it to 1400 K in 9 ps and then to 100 K, and relaxed it. r²SCAN at 500 eV (PAW, Γ point, dipole correction) then relaxed it for up to 12 steps, towards 0.12 eV/Å. Atoms tagged 0 stayed where the potentials put them, and those tagged 2 moved as one body. The undoped stacks' and crystalline oxides' values were calculated beforehand in the DFT code, with the same PAW files. A threshold shift is the vacuum step of a blank, which is the same stack with a layer of HfO₂, less this stack's.", "check_against_measurements": "This method missed its check: for six elements, differences between mean shifts were 0.32 V off, where 0.25 was allowed and predicting no change gives 0.44. That supports a large change's direction, and not its size. The other quantities are unchecked. No measured shift was compared for Li. No measured shift was compared for W.", "limits": "There is no silicon channel, gate metal or fixed charge, and the layer was put at the interface by hand. The potentials have no explicit long-range electrostatics. PET-MAD's energies favour large dipoles more than r²SCAN's do, so it probably exaggerates differences between layers. The slab's free faces can set its gap. The melt's height is fixed by an assumed volume for each oxide, which the added thickness mostly repeats.", "note": "This is one small glass. Its step scatters from glass to glass by 0.6 to 1.2 V, depending on the layer, so only the mean of many is a prediction. A state's shares are as the DFT code divides it among the atoms, and another division would give other shares.", "zero_of_the_shifts": "The blank only adds HfO₂ to HfO₂, which should shift nothing, yet its vacuum step lies 0.26 ± 0.05 V from that of the stack with no layer, for an unknown cause. So the zero of these shifts is unsure by about that much, and those from the blank were mostly more negative than the measured ones.", "threshold_shift_of_all_cells_V": {"mean": -0.741, "standard_error": 0.079, "cells": 127, "mean_from_the_stack_with_no_layer": -0.474}, "r2SCAN": {"vacuum_step_hafnia_less_silica_eV": 0.119, "slab_gap_eV": 2.666, "highest_filled_state_shares": {"Si": 0.0, "O": 0.95, "Hf": 0.05, "Li": 0.0, "W": 0.0}, "lowest_empty_state_shares": {"Si": 0.01, "O": 0.39, "Hf": 0.03, "Li": 0.02, "W": 0.54}, "threshold_shift_V": -1.914, "largest_force_left_eV_per_angstrom": 0.106, "dopants": {"Li": {"effective_coordination_number": 3.21, "oxygen_bond_angstrom": 1.944, "share_of_its_oxygens_on_Si": 0.39, "share_of_its_oxygens_on_Hf": 0.56}, "W": {"effective_coordination_number": 4.37, "oxygen_bond_angstrom": 1.826, "share_of_its_oxygens_on_Si": 0.2, "share_of_its_oxygens_on_Hf": 0.4}}, "Si_O_Si_bridges": 44, "oxygens_on_one_Si": 8, "O_O_bonds": 0}, "structure_from_the_learned_potentials": {"cell_angstrom": [10.5, 10.5, 28.0], "elements": "Si O O Si O O Si O O O O O O O O O O O Si Si O Si O O O O Si Si O O Si O O Si Si O Si O Si Si O O O O Si Si O O O O O O O Si Si O O O Si Si Si O O Si O O O Si O O O Si O O O O Hf O O O O Hf O O O O Hf O O O O O O Hf O Hf O O Hf O O O O Hf Hf Hf Hf Hf O Hf Hf Hf Hf O Hf Hf Hf O Hf O O O O Hf O Hf O O O O O O O O O O Hf O O Hf O Hf O O O O O O Li O Li W W O Li O O Li O Li Li", "tags": "00100110100011011001000010011011101100100111100001101101110010010111010111121121111211222212122221221222112121112122112211122111221212221122211211111111111111111", "positions_angstrom": [[9.808, 4.388, 5.908], [6.827, 3.411, 7.701], [9.442, 6.827, 12.004], [0.954, 9.727, 6.355], [6.502, 7.398, 5.359], [4.873, 6.693, 9.792], [2.99, 4.488, 9.058], [2.878, 5.903, 8.264], [8.595, 7.496, 9.676], [0.759, 0.532, 5.369], [5.803, 4.938, 5.911], [9.678, 7.114, 7.363], [5.301, 5.744, 12.206], [5.082, 9.882, 10.011], [9.866, 4.404, 7.522], [2.976, 8.307, 9.124], [9.728, 1.186, 11.814], [4.779, 7.23, 7.196], [6.358, 0.833, 6.343], [8.687, 0.259, 11.044], [8.28, 4.0, 5.513], [10.03, 7.358, 5.8], [0.396, 3.266, 5.415], [7.738, 0.859, 7.242], [6.291, 4.152, 10.351], [0.888, 8.255, 5.674], [6.811, 3.658, 6.105], [9.901, 6.959, 10.484], [2.476, 9.719, 11.157], [4.859, 0.7, 7.059], [0.026, 4.187, 8.999], [3.0, 7.184, 11.576], [5.088, 3.176, 12.574], [3.263, 0.778, 7.493], [5.837, 3.345, 8.986], [3.312, 4.769, 10.658], [3.914, 7.117, 8.539], [10.159, 9.804, 7.377], [5.794, 0.755, 10.574], [6.037, 6.415, 6.554], [4.265, 3.652, 8.52], [10.277, 3.552, 12.741], [6.011, 1.793, 9.401], [1.59, 3.774, 8.824], [4.141, 6.108, 11.124], [0.844, 1.93, 6.22], [7.196, 6.24, 7.713], [6.655, 10.052, 5.362], [10.175, 5.834, 5.233], [1.692, 2.24, 11.55], [10.399, 5.58, 9.82], [2.39, 1.992, 6.783], [0.666, 7.977, 10.398], [3.582, 0.045, 10.35], [7.415, 8.677, 5.756], [8.812, 9.236, 11.56], [9.994, 3.078, 10.074], [3.058, 0.871, 9.088], [9.21, 0.554, 7.889], [8.287, 7.394, 8.131], [0.103, 2.546, 11.523], [6.299, 2.237, 5.498], [8.869, 8.301, 5.112], [2.219, 8.226, 10.585], [10.222, 1.77, 7.42], [8.903, 3.802, 15.277], [7.113, 0.625, 11.474], [6.076, 4.264, 11.987], [7.6, 8.695, 7.398], [8.916, 0.353, 9.461], [2.43, 9.941, 7.023], [7.46, 3.52, 14.471], [0.786, 1.664, 15.099], [7.925, 7.108, 14.039], [2.459, 3.745, 14.099], [6.118, 9.038, 22.877], [3.229, 2.435, 12.851], [5.073, 7.555, 15.013], [2.62, 9.04, 22.879], [6.324, 4.424, 15.224], [8.323, 0.379, 16.897], [7.905, 1.333, 18.65], [6.177, 5.578, 19.08], [4.365, 6.635, 20.874], [9.59, 0.02, 19.221], [2.707, 5.352, 19.183], [4.363, 2.637, 22.451], [9.617, 6.599, 22.836], [0.867, 9.359, 21.066], [2.617, 3.786, 22.888], [2.253, 6.283, 16.33], [6.114, 1.344, 22.822], [4.568, 3.275, 17.795], [2.617, 10.474, 21.345], [0.859, 1.389, 20.866], [6.119, 10.475, 21.349], [4.363, 1.384, 20.865], [8.05, 9.788, 14.006], [9.618, 10.479, 21.352], [9.618, 9.042, 22.883], [9.488, 5.33, 19.114], [4.368, 9.357, 21.06], [7.867, 1.388, 20.869], [4.369, 7.891, 22.455], [9.381, 4.09, 17.518], [4.142, 1.386, 18.57], [0.864, 2.637, 22.456], [0.564, 3.611, 14.658], [6.112, 3.786, 22.878], [0.838, 7.246, 15.28], [7.918, 6.583, 18.829], [6.071, 4.502, 17.253], [7.87, 7.891, 22.456], [4.318, 8.243, 17.719], [6.115, 5.226, 21.354], [2.616, 5.226, 21.361], [9.464, 9.41, 17.473], [0.065, 5.71, 14.424], [0.868, 7.893, 22.46], [9.615, 1.346, 22.826], [3.259, 0.842, 13.941], [7.915, 5.591, 17.057], [0.792, 10.361, 17.17], [9.617, 5.229, 21.362], [7.87, 6.637, 20.873], [0.926, 1.177, 18.761], [6.039, 0.668, 19.015], [9.789, 2.453, 18.544], [7.868, 4.111, 21.068], [7.871, 9.36, 21.063], [8.022, 8.432, 18.384], [2.617, 6.598, 22.832], [7.459, 3.084, 17.784], [2.613, 1.344, 22.816], [0.866, 4.112, 21.074], [6.12, 6.595, 22.826], [2.229, 0.297, 15.549], [0.734, 4.174, 16.716], [4.362, 4.108, 21.063], [7.865, 2.64, 22.455], [9.614, 3.788, 22.888], [2.717, 4.442, 17.568], [2.243, 2.595, 18.366], [0.863, 6.64, 20.878], [2.505, 8.646, 15.456], [9.937, 7.674, 16.512], [2.641, 0.183, 19.277], [0.04, 8.622, 13.91], [6.122, 6.25, 14.135], [3.645, 0.723, 16.78], [8.71, 6.089, 15.425], [8.877, 8.407, 13.267], [3.85, 7.447, 16.259], [4.438, 5.702, 16.906], [9.34, 5.191, 12.86], [7.26, 1.972, 14.374], [4.354, 1.128, 11.358], [8.617, 0.963, 15.103], [7.438, 4.282, 12.912], [4.275, 6.638, 19.065], [6.576, 0.515, 13.67]]}, "structure_after_r2SCAN": {"cell_angstrom": [10.5, 10.5, 28.0], "elements": "Si O O Si O O Si O O O O O O O O O O O Si Si O Si O O O O Si Si O O Si O O Si Si O Si O Si Si O O O O Si Si O O O O O O O Si Si O O O Si Si Si O O Si O O O Si O O O Si O O O O Hf O O O O Hf O O O O Hf O O O O O O Hf O Hf O O Hf O O O O Hf Hf Hf Hf Hf O Hf Hf Hf Hf O Hf Hf Hf O Hf O O O O Hf O Hf O O O O O O O O O O Hf O O Hf O Hf O O O O O O Li O Li W W O Li O O Li O Li Li", "tags": "00100110100011011001000010011011101100100111100001101101110010010111010111121121111211222212122221221222112121112122112211122111221212221122211211111111111111111", "positions_angstrom": [[9.808, 4.388, 5.908], [6.827, 3.411, 7.701], [9.46, 6.871, 12.002], [0.954, 9.727, 6.355], [6.502, 7.398, 5.359], [4.866, 6.7, 9.791], [2.984, 4.488, 9.057], [2.878, 5.903, 8.264], [8.584, 7.48, 9.673], [0.759, 0.532, 5.369], [5.803, 4.938, 5.911], [9.678, 7.114, 7.363], [5.265, 5.779, 12.201], [5.07, 9.911, 10.038], [9.866, 4.404, 7.522], [2.979, 8.316, 9.105], [9.708, 1.234, 11.812], [4.779, 7.23, 7.196], [6.358, 0.833, 6.343], [8.676, 0.3, 11.045], [8.28, 4.0, 5.513], [10.03, 7.358, 5.8], [0.396, 3.266, 5.415], [7.738, 0.859, 7.242], [6.281, 4.171, 10.353], [0.888, 8.255, 5.674], [6.811, 3.658, 6.105], [9.908, 6.981, 10.483], [2.457, 9.744, 11.14], [4.859, 0.7, 7.059], [0.029, 4.21, 9.004], [2.972, 7.209, 11.55], [5.046, 3.22, 12.57], [3.263, 0.778, 7.493], [5.836, 3.357, 8.993], [3.292, 4.786, 10.652], [3.914, 7.117, 8.539], [10.159, 9.804, 7.377], [5.778, 0.79, 10.594], [6.037, 6.415, 6.554], [4.265, 3.652, 8.52], [10.224, 3.623, 12.743], [5.995, 1.806, 9.401], [1.586, 3.775, 8.809], [4.111, 6.129, 11.12], [0.844, 1.93, 6.22], [7.196, 6.24, 7.713], [6.655, 10.052, 5.362], [10.175, 5.834, 5.233], [1.656, 2.309, 11.555], [10.431, 5.615, 9.806], [2.39, 1.992, 6.783], [0.651, 8.02, 10.35], [3.571, 0.08, 10.368], [7.415, 8.677, 5.756], [8.784, 9.268, 11.518], [9.973, 3.122, 10.076], [3.057, 0.883, 9.083], [9.21, 0.554, 7.889], [8.287, 7.394, 8.131], [0.067, 2.609, 11.542], [6.299, 2.237, 5.498], [8.869, 8.301, 5.112], [2.204, 8.255, 10.556], [10.222, 1.77, 7.42], [8.838, 3.911, 15.272], [7.106, 0.679, 11.476], [6.043, 4.301, 11.993], [7.6, 8.695, 7.398], [8.911, 0.38, 9.457], [2.43, 9.941, 7.023], [7.405, 3.605, 14.478], [0.681, 1.753, 15.076], [7.871, 7.188, 13.997], [2.397, 3.827, 14.099], [5.98, 9.148, 22.878], [3.172, 2.506, 12.88], [4.994, 7.625, 14.996], [2.482, 9.151, 22.88], [6.25, 4.492, 15.211], [8.206, 0.47, 16.894], [7.782, 1.43, 18.649], [6.037, 5.669, 19.061], [4.227, 6.745, 20.876], [9.468, 0.113, 19.215], [2.596, 5.456, 19.174], [4.225, 2.748, 22.452], [9.478, 6.709, 22.837], [0.728, 9.47, 21.067], [2.478, 3.896, 22.89], [2.154, 6.404, 16.381], [5.976, 1.455, 22.823], [4.457, 3.366, 17.801], [2.479, 10.585, 21.347], [0.721, 1.5, 20.867], [5.98, 10.586, 21.35], [4.224, 1.495, 20.866], [8.071, 9.874, 13.968], [9.48, 10.59, 21.353], [9.48, 9.153, 22.885], [9.35, 5.428, 19.119], [4.23, 9.468, 21.061], [7.729, 1.499, 20.871], [4.23, 8.002, 22.457], [9.271, 4.194, 17.533], [4.013, 1.489, 18.585], [0.726, 2.748, 22.457], [0.502, 3.704, 14.681], [5.973, 3.896, 22.88], [0.762, 7.344, 15.305], [7.775, 6.678, 18.834], [5.961, 4.58, 17.252], [7.731, 8.002, 22.458], [4.275, 8.326, 17.702], [5.977, 5.336, 21.356], [2.477, 5.337, 21.362], [9.342, 9.509, 17.477], [0.016, 5.811, 14.432], [0.729, 8.004, 22.462], [9.477, 1.457, 22.828], [3.167, 0.914, 13.945], [7.797, 5.694, 17.055], [0.677, 10.472, 17.152], [9.479, 5.339, 21.363], [7.732, 6.748, 20.875], [0.804, 1.282, 18.772], [5.915, 0.786, 19.012], [9.665, 2.554, 18.55], [7.729, 4.222, 21.07], [7.733, 9.47, 21.065], [7.908, 8.523, 18.377], [2.479, 6.709, 22.833], [7.354, 3.171, 17.757], [2.474, 1.454, 22.818], [0.728, 4.223, 21.075], [5.982, 6.706, 22.828], [2.122, 0.369, 15.565], [0.633, 4.268, 16.721], [4.224, 4.219, 21.065], [7.727, 2.75, 22.457], [9.476, 3.899, 22.889], [2.614, 4.539, 17.577], [2.124, 2.696, 18.374], [0.725, 6.75, 20.879], [2.432, 8.736, 15.455], [9.812, 7.788, 16.469], [2.509, 0.286, 19.273], [0.028, 8.687, 13.866], [6.075, 6.321, 14.16], [3.525, 0.826, 16.778], [8.644, 6.249, 15.468], [8.86, 8.465, 13.239], [3.779, 7.527, 16.253], [4.341, 5.776, 16.857], [9.296, 5.271, 12.916], [7.233, 2.054, 14.358], [4.332, 1.166, 11.369], [8.599, 1.066, 15.113], [7.4, 4.346, 12.91], [4.166, 6.732, 19.075], [6.578, 0.578, 13.679]]}, "run_times": ["melt and quench of 2 cells with the learned potential PET-MAD, 64 runs (161 atoms): 2,930 to 5,419 s each on 4 vCPUs (AMD EPYC, Intel Xeon).", "r²SCAN relaxation, 127 runs (161 atoms): 95 to 744 s each on 16 vCPUs (AMD EPYC, Intel Xeon).", "HSE06 single point, 4 runs (161 atoms): 447 to 603 s each on 16 vCPUs (AMD EPYC, Intel Xeon)."]}